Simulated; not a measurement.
{"formula": "SrPdGa", "space_group": "Pnma", "property": "orbital make-up of the electronic states", "method": {"name": "r²SCAN, with Löwdin's projections of the states", "program": "our DFT code", "known_error": "In our tests on 61 crystals, our DFT code and VASP agreed within 0.05 eV on a centre and 1 point on a share nine times in ten, but another choice of orbitals often changes a share by 10 to 60% of itself, and typically moves a centre by 0.1 eV, or by 0.3 for an early metal's d and 0.7 for a metal's p."}, "notes": ["Our DFT code projects the states on free atoms' orbitals, made orthogonal by Löwdin's method, and our own script averages over energy, so counts and shares are approximate.", "A shell's centre is the mean energy of the middle 80% of its filled states, over all its element's atoms, and its marks are the means around their 10% and 90% points. Its count includes its share of the bonds, so a formally empty shell has one too.", "Energies are from the Fermi level, and states are counted down to −12 eV, or −17 for Ga 4s and Ga 4p. A shell may have gaps between its marks, so its centre is a mean and needn't be a level. Weight in a distant band can pull a mark far out, and the centre too.", "Densities of states are of both spins, and are converged to about 5%, except beside narrow peaks and in dips. Those at the Fermi level are averaged over about 0.1 eV, so beside a steep edge they take in its tail.", "The rest of the states lies in shells that aren't named, such as most elements' outer s, or in no orbital, as between the atoms. Most metals' empty p shells aren't projected on, so their neighbours' counts and shares take in part of that weight.", "The empty d shell of Sr is projected on for the shares, and not for the counts.", "The d shell of Sr is wide enough to take in part of the neighbours' states, so its weight at the Fermi level can be too high."], "values": {"filled_shells": {"Pd 4d": {"electrons_per_atom": 9.4, "centre_eV": -3.08, "lower_mark_eV": -3.9, "upper_mark_eV": -2.2}, "Ga 4s": {"electrons_per_atom": 1.5, "centre_eV": -6.17, "lower_mark_eV": -7.4, "upper_mark_eV": -1.6}, "Ga 4p": {"electrons_per_atom": 2.4, "centre_eV": -2.1, "lower_mark_eV": -3.9, "upper_mark_eV": -0.2}}, "states_at_the_fermi_level_per_eV_per_atom": 0.59, "mean_states_per_eV_per_atom_in_ranges_from_the_fermi_level": {"−1.5 to 0 eV": 0.44, "−0.3 to 0 eV": 0.66, "0 to 0.3 eV": 0.54, "0 to 1.5 eV": 0.52}, "shares_at_the_fermi_level_percent": {"Ga 4p": 51, "Sr 4d": 26, "Pd 4d": 13, "Ga 4s": 2, "the rest": 8}, "states_at_the_fermi_level_per_eV_per_atom_of_its_element": {"Sr 4d": 0.46, "Pd 4d": 0.23, "Ga 4s": 0.035, "Ga 4p": 0.91}}, "structure": {"cell": {"a": 7.565, "b": 4.698, "c": 7.533}, "sites": [["Sr", "4c", 0.0135, 0.25, 0.1884], ["Pd", "4c", 0.3286, 0.25, 0.9102], ["Ga", "4c", 0.1767, 0.25, 0.5894]], "relaxed_in": "r²SCAN", "starting_structure": "a calculated one from the Alexandria database"}, "ground_state": {"method": "r²SCAN", "program": "our DFT code", "energy_above_hull_meV_per_atom": 43, "magnetic_order": "none"}, "notes_on_the_results": {"notes": ["Within 1.5 eV of the Fermi level the density of states, per eV and atom and averaged over about 0.1 eV, is highest (0.69) at −0.15 eV. It stays above half of that from −0.72 to +1.43 eV. Within 1.5 eV of the Fermi level it is lowest (0.28) at −0.90 eV.", "The remaining notes are on the crystal's structure and ground state.", "The crystal lies 43 meV per atom above another structure of this formula, one built by analogy with a form of LaNiGa, in space group P2_1/c."]}, "run_times": {"this_property": ["Our DFT code, r²SCAN single point with density of states, 2 runs (12 atoms, 200 k-points, 1,134-point k-mesh for the density of states): 35 to 38 s each on 16 vCPUs (AMD EPYC).", "Of these, the runs added for the analysis of the shells (methods run: r²SCAN) used 9.3 vCPU-minutes.", "Of these, the runs added for the analysis of the Fermi level (methods run: r²SCAN) used 10 vCPU-minutes.", "A calculation may also rest on runs that weren't added for it."]}}